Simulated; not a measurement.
{"series": "The residual resistivity of aluminides with F on sites of the other element, about 12 for each 100 of all the crystal's sites", "what_changes": "the host", "about": "These values are gathered from the members' own records, and the series may have further members that aren't given here. A pair of members is compared in the methods that have both. The methods disagree on it if two put it in opposite orders, each by more than any stated margin, and it's otherwise too close to tell if one is within that margin. Signs are counted likewise. A percentage is null where the mean size is within the margin. Agreement between methods doesn't show that they're right.", "quantities": [{"quantity": "the residual resistivity, in µΩ·cm", "methods_and_checks": ["The Kubo–Greenwood formula on plane-wave DFT in VASP, with our own extrapolation from an added scattering rate η to none, in three random supercells of about 200 sites, with their atoms at rest after relaxations by a learned potential and then PBEsol. The cells' scatter leaves a value unsure by several per cent or more, in all the methods alike, so close members' order is unsure. We didn't calculate whether a crystal would hold so much disorder. We compared about 680 of our results with about 3 defects for each 100 sites, in PBEsol, with the dilute limit by another method and program, which they needn't match exactly. In hosts with ample carriers, about 530 defects with no spin gave a median of 0.99 times that limit, with four fifths between 0.78 and 1.22 times, and all between 0.3 and 2.5. Another 70 weak scatterers, whose limit is under 5 µΩ·cm, gave 0.8 to 2.3 times, and 34 that were run with spin 0.2 to 1.9. In semimetals and other hosts with few carriers, 46 gave 0.1 to 3.3 times. That leaves out the cases that we call unresolved and ten whose guests lay in another place, and no larger amount was compared. The functionals share these errors, so their spread is no bound on them. This method narrowly passed its lab check on crystals. r²SCAN (or PBEsol, for three with moments) was off by a factor of 1.32 on average, where our limit for passing is 1.35, against the measured residual resistivities of 21 crystals with 2 to 26% of vacancies or solutes. It gave 0.6 to 1.3 times the measured value, but 3.5 times for one nitride whose perfect crystal is unstable. It put in the right order all ten pairs that differ only in amount, and whose measured values differ by over 20%. None had interstitials or exchanged atoms, and none was of NiAl, TiN, Ru, Mo, Rh or Ir."], "members": [{"member": "IrAl (CsCl type), with 11.8 for each 100 of all its sites, which is 24% of its Ir sites", "note": "Spin–orbit coupling, which these values lack, raised the resistivity of a lone defect of their sort by 22% in our other runs. In the relaxation up to 12% of a cell's atoms on sites moved by over 0.6 Å, so the lattice has partly rebuilt itself, and the name says only how it began. A relaxation stopped early, with forces of up to 0.09 eV/Å and pressures of up to 0.1 GPa.", "r²SCAN": 189.0, "PBEsol": 178.0, "LDA": 175.0}, {"member": "NiAl (CsCl type), with 11.8 for each 100 of all its sites, which is 24% of its Ni sites", "note": "In the relaxation up to 12% of a cell's atoms on sites moved by over 0.6 Å, so the lattice has partly rebuilt itself, and the name says only how it began.", "r²SCAN": 120.0, "PBEsol": 112.0, "LDA": 110.0}, {"member": "RhAl (CsCl type), with 11.8 for each 100 of all its sites, which is 24% of its Rh sites", "note": "In the relaxation up to 12% of a cell's atoms on sites moved by over 0.6 Å, so the lattice has partly rebuilt itself, and the name says only how it began.", "r²SCAN": 179.0, "PBEsol": 172.0, "LDA": 170.0}, {"member": "RuAl (CsCl type), with 11.8 for each 100 of all its sites, which is 24% of its Ru sites", "note": "In the relaxation up to 12% of a cell's atoms on sites moved by over 0.6 Å, so the lattice has partly rebuilt itself, and the name says only how it began.", "r²SCAN": 158.0, "PBEsol": 147.0, "LDA": 146.0}], "agreement": {"margin": 2.0, "all methods": {"on_each_member's_sign": {"agree": 4, "disagree": 0}, "on_each_pair's_order": {"agree": 6, "disagree": 0}}, "PBEsol against r²SCAN": {"on_each_member's_sign": {"agree": 4, "disagree": 0}, "on_each_pair's_order": {"agree": 6, "disagree": 0}, "mean_difference": -9.25, "mean_absolute_difference_as_percent_of_the_mean_size": 5.7, "mean_absolute_difference_in_changes_between_members_as_percent_of_their_mean_size": 6.6}, "LDA against r²SCAN": {"on_each_member's_sign": {"agree": 4, "disagree": 0}, "on_each_pair's_order": {"agree": 6, "disagree": 0}, "mean_difference": -11.2, "mean_absolute_difference_as_percent_of_the_mean_size": 7.0, "mean_absolute_difference_in_changes_between_members_as_percent_of_their_mean_size": 7.5}}}]}